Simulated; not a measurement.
{"formula": "Y5ZnSe4", "space_group": "I4/m", "property": "orbital make-up of the electronic states", "method": {"name": "r²SCAN, with Löwdin's projections of the states", "program": "our DFT code", "known_error": "In our tests on 61 crystals, our DFT code and VASP agreed within 0.05 eV on a centre and 1 point on a share nine times in ten, but another choice of orbitals often changes a share by 10 to 60% of itself, and typically moves a centre by 0.1 eV, or by 0.3 for an early metal's d and 0.7 for a metal's p."}, "notes": ["Our DFT code projects the states on free atoms' orbitals, made orthogonal by Löwdin's method, and our own script averages over energy, so counts and shares are approximate.", "A shell's centre is the mean energy of the middle 80% of its filled states, over all its element's atoms, and its marks are the means around their 10% and 90% points. Its count includes its share of the bonds, so a formally empty shell has one too.", "In our tests against measurement (in arXiv:1505.05245 and arXiv:2007.11150), r²SCAN put the d states of Zn and Cd 1.6 to 3.2 eV too high.", "Energies are from the Fermi level, and states are counted down to −17 eV. A shell may have gaps between its marks, so its centre is a mean and needn't be a level. Weight in a distant band can pull a mark far out, and the centre too.", "Densities of states are of both spins, and are converged to about 5%, except beside narrow peaks and in dips. Those at the Fermi level are averaged over about 0.1 eV, so beside a steep edge they take in its tail.", "The rest of the states lies in shells that aren't named, such as most elements' outer s, or in no orbital, as between the atoms. Most metals' empty p shells aren't projected on, so their neighbours' counts and shares take in part of that weight.", "The d shell of Y is wide enough to take in part of the neighbours' states, so its weight in the filled states and at the Fermi level can be too high.", "These states are calculated without spin–orbit coupling, which would split Se 4p."], "structure": {"cell": {"a": 9.167, "c": 5.784}, "sites": [["Y", "2a", 0, 0, 0], ["Y", "8h", 0.2087, 0.4025, 0], ["Zn", "2b", 0, 0, 0.5], ["Se", "8h", 0.0963, 0.6964, 0]], "relaxed_in": "r²SCAN", "starting_structure": "a calculated one from the Alexandria database"}, "values": {"filled_shells": {"Y 4d": {"electrons_per_atom": 2.2, "centre_eV": -2.92, "lower_mark_eV": null, "upper_mark_eV": -0.5}, "Zn 3d": {"electrons_per_atom": 9.9, "centre_eV": -7.12, "lower_mark_eV": -7.2, "upper_mark_eV": -7.1}, "Se 4p": {"electrons_per_atom": 4.6, "centre_eV": -4.82, "lower_mark_eV": -5.9, "upper_mark_eV": -3.9}}, "states_at_the_fermi_level_per_eV_per_atom": 0.3, "mean_states_per_eV_per_atom_in_ranges_from_the_fermi_level": {"−1.5 to 0 eV": 0.47, "−0.3 to 0 eV": 0.32, "0 to 0.3 eV": 0.3, "0 to 1.5 eV": 0.48}, "shares_at_the_fermi_level_percent": {"Y 4d": 73, "Se 4p": 8, "the rest": 18}, "states_at_the_fermi_level_per_eV_per_atom_of_its_element": {"Y 4d": 0.45, "Zn 3d": 0.011, "Se 4p": 0.064}}, "ground_state": {"method": "r²SCAN", "program": "our DFT code", "energy_above_hull_meV_per_atom": 0, "magnetic_order": "none"}, "notes_on_the_results": {"notes": ["Part of Y 4d lies far down, among the s bands, which pull its lower mark down to −8.9 eV, so that isn't given as a value.", "Within 1.5 eV of the Fermi level the density of states, per eV and atom and averaged over about 0.1 eV, is highest (0.91) at −0.70 eV. It stays above half of that from −1.18 to −0.48 eV. Unaveraged, it is under 0.002, as in a gap or a very light band, from about −3.53 to −1.33 eV."]}, "run_times": {"this_property": ["Our DFT code, r²SCAN single point with density of states (10 atoms, 7×7×7 k-mesh, 14×14×14 k-mesh for the density of states): 39 s on 16 vCPUs (AMD EPYC)."]}}